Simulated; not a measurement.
{"material": "amorphous ZrSiO₄", "defect": "electrons trapped by the film itself, singly and as a closed-shell pair", "method": "These results are calculated by density functional theory, in the hybrid HSE06 unless a key names another functional. The film is modelled by 6 periodic cells, with no surface, which were chosen from 8 for a low energy, a wide gap and few dangling bonds. First the learned potential PET-MAD-S 1.6 quenched them from the melt at about 70 K/ps, with springs to keep hot anions from pairing. r²SCAN then aged each by keeping whichever of over 100 local disturbances lowered it, and r²SCAN+rVV10 relaxed it to zero stress. Plain r²SCAN then relaxed its atoms once more. Each site is one cell, with the deepest trap that was found in it at each charge. A pair can lie elsewhere than a single carrier, or switch several bonds, so U needn't be one trap's. Our plane-wave PAW DFT code relaxed each charge at fixed volume and spin, first in r²SCAN (500 eV) from distorted starts and from the neighbouring charges' structures, and then in HSE06 (450 eV) from the best of those, at Γ. Spin–orbit coupling and zero-point motion are left out. Charged cells have Kumagai and Oba's correction, and vertical levels that of Gake et al., both in our own code, with the film's dielectric constants from perturbation theory in r²SCAN, at Γ in one to three of its cells.", "known_error": "In our tests, mostly on vacancies, H and main-group guests in oxides and nitrides, a site's thermodynamic level in HSE06 moved by 0.05 eV in VASP at the same structures (root mean square), by 0.2 in a cell four times as large, and by 0.2 with 60% more starts, which moved a mean of six sites by 0.1. Most hardly moved, and a few by 1 eV or more. Those starts moved HSE06's vertical levels by 0.4 eV, and formation energies in both HSE06 and r²SCAN by 0.2, apart from two sites in Si₃N₄. Where we compared them, HSE06's gaps of such cells lay from about 1.5 eV under measured ones (SiO₂ and AlN) to about 1 over (Nb₂O₅), so whether a level near an edge is in a real film's gap isn't settled.", "check_against_measurements": "In HSE06, eleven vertical levels in amorphous oxides were 0.9 eV from measured absorption, photoemission and detrapping energies (root mean square), which misses our bar of 0.6, though an absorption also has the attraction that these leave out. The error in a change was 1.2 eV, against 2.1 for predicting none. HSE06's thermodynamic levels in two silicate glasses failed against redox potentials in melts: under 80% of pairs were in order, and changes were worse than predicting none. A melt compensates each charge and these cells don't, and the errors follow the defect's charge, by about 1 eV for each unit.", "definitions": "A level is the Fermi level at which two relaxed charges are equal in energy, whatever barrier lies between them. A vertical level keeps the atoms of its first charge, and has no attraction between electron and hole. Each method's edges are its own highest filled and lowest empty levels of the same cell with nothing added. They can be tail states, and they and the film's own traps can lie on the miscoordinated atoms that a fast quench leaves. U is the level at which a charge gains an electron less that at which it loses one. A carrier counts as spread if under about half of it lies in a sphere of 15 atoms' volume. So small a cell can't hold a shallow, hydrogen-like state. A state with no unpaired electron is spin-restricted. Each method has its own state of each charge, which is the lowest that it found, except that one with a spread carrier has to be 0.7 eV lower to count. Charges that weren't tried can be lower, as the film itself can trap further carriers. A bond is any contact within 0.45 Å of the covalent radii's sum that no third atom bridges at over 80°. An atom's spin or share is that in its Voronoi cell.", "charges_tried": ["0", "−1", "−2"], "site": "3 of 6", "the_host_cells_atoms_by_number_of_bonds_in_r2scan": {"O": {"2": 35, "3": 36, "4": 1}, "Si": {"4": 18}, "Zr": {"5": 2, "6": 12, "7": 4}}, "structure_before_relaxing_made_from_the_r2scan_host": {"lattice_angstrom": [[10.848, -0.002, -0.094], [0.002, 11.508, -0.171], [-0.094, -0.176, 11.243]], "positions_angstrom": {"O1": [0.78, 3.13, 5.16], "O2": [8.02, 4.83, 6.69], "O3": [3.99, 6.51, 6.01], "O4": [7.89, 0.67, 5.81], "O5": [2.69, 11.34, 8.39], "O6": [3.62, 6.67, 0.74], "O7": [9.21, 7.22, 9.17], "O8": [5.0, 9.96, 8.96], "O9": [8.06, 8.43, 2.76], "O10": [6.27, 6.5, 0.48], "O11": [8.39, 2.78, 8.98], "O12": [2.01, 3.77, 9.98], "O13": [9.93, 1.72, 6.6], "O14": [1.41, 6.09, 8.55], "O15": [4.26, 0.64, 5.85], "O16": [6.31, 8.15, 7.55], "O17": [3.59, 4.4, 3.79], "O18": [5.92, 10.49, 6.37], "O19": [2.33, 8.51, 7.72], "O20": [8.98, 3.4, 0.19], "O21": [10.34, 4.21, 2.33], "O22": [10.35, 4.62, 9.74], "O23": [9.97, 0.84, 4.06], "O24": [1.38, 7.99, 1.55], "O25": [10.65, 4.18, 7.25], "O26": [-0.04, 9.41, 8.21], "O27": [10.43, 7.43, 3.07], "O28": [1.72, 0.41, 10.93], "O29": [10.73, 1.99, 9.95], "O30": [5.35, 2.07, 4.16], "O31": [4.7, 7.31, 9.29], "O32": [9.02, 5.8, 1.0], "O33": [6.46, 0.85, 8.43], "O34": [1.26, 10.71, 3.89], "O35": [2.81, 1.86, 3.83], "O36": [6.04, 3.16, 10.44], "O37": [8.55, 5.71, 4.28], "O38": [10.49, 9.04, 5.04], "O39": [7.59, 8.79, 5.36], "O40": [4.85, 2.76, 1.59], "O41": [5.09, 6.25, 2.82], "O42": [9.86, 6.91, 6.44], "O43": [4.05, 2.05, 8.38], "O44": [5.1, 8.67, 1.5], "O45": [7.59, 5.12, 9.41], "O46": [1.25, 6.22, -0.11], "O47": [9.02, -0.09, 9.77], "O48": [3.81, 4.74, 8.21], "O49": [2.45, 8.43, 10.49], "O50": [1.62, 5.68, 3.09], "O51": [8.16, 10.02, 7.68], "O52": [7.44, 3.96, 2.23], "O53": [3.29, 8.52, 3.32], "O54": [0.8, 0.64, 2.0], "O55": [7.84, 10.41, 0.95], "O56": [4.06, 1.56, -0.35], "O57": [8.59, 3.05, 4.76], "O58": [6.32, 4.44, 4.81], "O59": [9.15, 1.08, 1.29], "O60": [1.45, 2.14, 7.64], "O61": [3.57, 10.86, 1.86], "O62": [10.12, 10.1, 2.32], "O63": [6.59, 1.1, 0.5], "O64": [7.26, 12.07, 2.9], "O65": [7.05, 8.5, 10.0], "O66": [6.07, 3.52, 7.81], "O67": [5.33, 10.14, 3.67], "O68": [1.95, 2.95, 1.56], "O69": [1.73, 7.52, 5.07], "O70": [9.23, 8.39, 0.35], "O71": [3.9, 3.2, 6.08], "O72": [0.03, 9.95, 10.64], "Si73": [4.3, 9.6, 2.57], "Si74": [7.0, 9.33, 6.71], "Si75": [9.64, 3.15, 10.04], "Si76": [2.3, 7.48, 0.33], "Si77": [6.91, 3.65, 9.17], "Si78": [5.07, 7.05, 1.38], "Si79": [0.38, 2.84, 6.69], "Si80": [5.72, 8.52, 9.04], "Si81": [8.79, 9.31, 1.65], "Si82": [0.07, 11.42, 3.08], "Si83": [4.45, 3.42, 7.59], "Si84": [8.87, 4.24, 1.58], "Si85": [7.67, 0.48, 1.53], "Si86": [1.13, 5.06, 9.76], "Si87": [9.09, 1.59, 5.17], "Si88": [3.94, 2.0, 4.99], "Si89": [7.89, 4.5, 5.12], "Si90": [5.47, 2.21, 0.18], "Zr91": [10.52, 0.35, 11.28], "Zr92": [8.9, 7.65, 4.44], "Zr93": [1.15, 8.77, 3.56], "Zr94": [3.38, 6.45, 4.18], "Zr95": [7.85, 6.7, 10.78], "Zr96": [2.25, 1.83, 9.44], "Zr97": [9.21, 9.27, 9.5], "Zr98": [0.13, 6.18, 1.83], "Zr99": [3.42, 6.66, 7.9], "Zr100": [1.64, 3.61, 3.38], "Zr101": [9.36, 5.58, 7.84], "Zr102": [8.28, 0.62, 8.04], "Zr103": [1.72, 9.8, 9.26], "Zr104": [4.66, 0.03, 7.9], "Zr105": [5.54, 4.06, 3.07], "Zr106": [2.9, 1.21, 1.49], "Zr107": [0.54, 8.17, 6.65], "Zr108": [6.13, 11.68, 4.51]}}, "gap_in_hse06_ev": 5.61, "gap_in_r2scan_ev": 4.39, "levels": [{"charges": "0/−1", "above_valence_edge_in_hse06_ev": 5.13, "below_conduction_edge_in_hse06_ev": 0.48, "above_valence_edge_in_r2scan_ev": 4.28}, {"charges": "−1/−2", "above_valence_edge_in_hse06_ev": 5.69, "below_conduction_edge_in_hse06_ev": -0.08, "above_valence_edge_in_r2scan_ev": 4.75, "notes_on_hse06": ["Here it lies above the conduction edge, so charge −2 is at best metastable."]}, {"charges": "0/−2", "above_valence_edge_in_hse06_ev": 5.41, "below_conduction_edge_in_hse06_ev": 0.2, "above_valence_edge_in_r2scan_ev": 4.51}], "vertical_levels": [{"from_charge": "−1", "to_charge": "0", "above_valence_edge_in_hse06_ev": 3.95, "below_conduction_edge_in_hse06_ev": 1.66}, {"from_charge": "−1", "to_charge": "−2", "above_valence_edge_in_hse06_ev": 6.45, "below_conduction_edge_in_hse06_ev": -0.84, "notes_on_hse06": ["Here it lies within the conduction band."]}, {"from_charge": "−2", "to_charge": "−1", "above_valence_edge_in_hse06_ev": 4.74, "below_conduction_edge_in_hse06_ev": 0.87}], "u_by_charge_in_hse06_ev": {"−1": 0.56}, "states_in_hse06": [{"charge": "0", "unpaired_electrons": 0, "lowest_of_the_charges_tried_at_fermi_levels": "below 5.13 eV", "unpaired_electrons_tried_in_either_method": [0], "starts": {"HSE06": 1, "r²SCAN": 2}, "largest_force_ev_per_angstrom": 0.045, "relaxed_positions_of_atoms_that_moved_over_0.15_angstrom": {"O55": [7.69, 10.4, 1.04]}}, {"charge": "−1", "unpaired_electrons": 1, "carriers": "bound", "lowest_of_the_charges_tried_at_fermi_levels": "above 5.13 eV", "correction_included_in_hse06_ev": 0.14, "atoms_with_most_spin": [{"atom": "Zr97", "spin": 0.46, "bonds": "O at 2.11, O at 2.16, O at 2.17, O at 2.21, O at 2.29, O at 2.35, O at 2.36 Å"}, {"atom": "Zr91", "spin": 0.19, "bonds": "O at 2.00, O at 2.04, O at 2.10, O at 2.13, O at 2.15, O at 2.18 Å"}], "other_minima": [{"uncorrected_energy_over_this_in_hse06_ev": 0.23, "unpaired_electrons": 1}], "unpaired_electrons_tried_in_either_method": [1], "starts": {"HSE06": 6, "r²SCAN": 12}, "largest_force_ev_per_angstrom": 0.032, "relaxed_positions_of_atoms_that_moved_over_0.15_angstrom": {"O40": [4.91, 2.92, 1.58], "O47": [9.14, -0.03, 9.57], "O55": [7.59, 10.36, 1.1], "O59": [9.05, 0.95, 1.18], "O72": [0.16, 9.85, 10.54], "Zr91": [10.44, 0.21, 11.2], "Zr106": [2.76, 1.15, 1.44]}}, {"charge": "−2", "unpaired_electrons": 0, "carriers": "bound", "correction_included_in_hse06_ev": 0.61, "trapped_pairs": [{"what": "a pair of electrons", "mainly_on": [{"atom": "Zr103", "share": 0.24, "bonds": "O at 2.01, O at 2.06, O at 2.10, O at 2.20, O at 2.25, O at 2.48 Å"}, {"atom": "Zr96", "share": 0.2, "bonds": "O at 2.01, O at 2.14, O at 2.16, O at 2.17, O at 2.19, O at 2.39, O at 2.48 Å"}, {"atom": "Zr91", "share": 0.12, "bonds": "O at 2.00, O at 2.07, O at 2.09, O at 2.11, O at 2.17, O at 2.19 Å"}]}], "unpaired_electrons_tried_in_either_method": [0], "starts": {"HSE06": 1, "r²SCAN": 16}, "largest_force_ev_per_angstrom": 0.038, "relaxed_positions_of_atoms_that_moved_over_0.15_angstrom": {"O5": [2.82, 11.28, 8.32], "O8": [5.17, 10.06, 8.96], "O28": [1.84, 0.26, 11.02], "O33": [6.57, 0.92, 8.31], "O35": [2.78, 1.91, 3.99], "O55": [7.67, 10.37, 1.09], "O59": [9.15, 0.93, 1.18], "O60": [1.46, 2.1, 7.49], "O72": [-0.05, 9.82, 10.63], "Zr91": [10.59, 0.26, 11.11], "Zr96": [2.1, 1.62, 9.34], "Zr103": [1.6, 9.94, 9.19]}}]}